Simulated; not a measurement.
{"material": "amorphous SiO₂/largely crystalline HfO₂ with an oxide layer of 50% V and 50% Y", "family": "dipole layers between amorphous silica and largely crystalline hafnia", "design": {"dopant": "V", "codopant": "Y", "share": 50}, "added_cations_1e14_per_cm2": {"V": 3.63, "Y": 3.63}, "method": "Learned potentials made this structure. NEP89 quenched the two films, and PET-MAD relaxed them, and then, with every mass set to 25 u, melted the middle of the stack at 5000 K, held it at 3200 K for 4.5 ps, cooled it to 1400 K in 9 ps and then to 100 K, and relaxed it. r²SCAN at 500 eV (PAW, Γ point, dipole correction) then relaxed it for up to 12 steps, towards 0.12 eV/Å. Atoms tagged 0 stayed where the potentials put them, and those tagged 2 moved as one body. The undoped stacks' and crystalline oxides' values were calculated beforehand in the DFT code, with the same PAW files. A threshold shift is the vacuum step of a blank, which is the same stack with a layer of HfO₂, less this stack's.", "check_against_measurements": "This method missed its check: for six elements, differences between mean shifts were 0.32 V off, where 0.25 was allowed and predicting no change gives 0.44. That supports a large change's direction, and not its size. The other quantities are unchecked. No measured shift was compared for V. Measured with Y alone, in other stacks: −0.14 V for 0.1 nm of its oxide, and −0.22 V for 0.7 nm (Zheng et al., IEEE Transactions on Electron Devices, 2022).", "limits": "There is no silicon channel, gate metal or fixed charge, and the layer was put at the interface by hand. The potentials have no explicit long-range electrostatics. PET-MAD's energies favour large dipoles more than r²SCAN's do, so it probably exaggerates differences between layers. The slab's free faces can set its gap. The melt's height is fixed by an assumed volume for each oxide, which the added thickness mostly repeats.", "note": "This is one small glass. Its step scatters from glass to glass by 0.6 to 1.2 V, depending on the layer, so only the mean of many is a prediction. A state's shares are as the DFT code divides it among the atoms, and another division would give other shares.", "zero_of_the_shifts": "The blank only adds HfO₂ to HfO₂, which should shift nothing, yet its vacuum step lies 0.26 ± 0.05 V from that of the stack with no layer, for an unknown cause. So the zero of these shifts is unsure by about that much, and those from the blank were mostly more negative than the measured ones. This layer's mean shift is negative from the blank and positive from the stack with no layer, so the calculation doesn't show which way it moves a threshold.", "threshold_shift_of_all_cells_V": {"mean": -0.261, "standard_error": 0.068, "cells": 127, "mean_from_the_stack_with_no_layer": 0.007}, "r2SCAN": {"vacuum_step_hafnia_less_silica_eV": -1.719, "slab_gap_eV": 1.821, "highest_filled_state_shares": {"O": 0.95, "Si": 0.04, "Hf": 0.0, "Y": 0.01, "V": 0.0}, "lowest_empty_state_shares": {"O": 0.27, "Si": 0.01, "Hf": 0.01, "Y": 0.0, "V": 0.71}, "threshold_shift_V": 0.169, "largest_force_left_eV_per_angstrom": 0.256, "dopants": {"V": {"effective_coordination_number": 4.08, "oxygen_bond_angstrom": 1.743, "share_of_its_oxygens_on_Si": 0.25, "share_of_its_oxygens_on_Hf": 0.44}, "Y": {"effective_coordination_number": 4.94, "oxygen_bond_angstrom": 2.263, "share_of_its_oxygens_on_Si": 0.33, "share_of_its_oxygens_on_Hf": 0.5}}, "Si_O_Si_bridges": 42, "oxygens_on_one_Si": 12, "O_O_bonds": 0}, "structure_from_the_learned_potentials": {"cell_angstrom": [10.5, 10.5, 30.0], "elements": "O O Si O O O O O O O Si O O O Si Si O O Si Si O O Si Si O O Si O Si Si O Si Si Si Si Si O Si Si O Si O Si O O O O O Si O O O O O O Si O O O O O O O Si O O Si O O O O O Hf O O Hf O O O O O Hf Hf Hf O Hf O O O O Hf O O O Hf O O Hf Hf O O O O O O O Hf O O O Hf Hf Hf O O O O O O O O Hf O O O Hf Hf Hf O Hf O Hf O O Hf O O O O Hf Hf Hf O O O O Y V O O O Y O O O O O O O Y V O O O V V Y O", "tags": "010111010010110100001001011111000111000000000101000011110111110111111000211212212211112222212211112211211212211121122121221121121222211211221221111111111111111111111111", "positions_angstrom": [[8.918, 8.432, 8.551], [1.896, 9.483, 12.244], [9.775, 1.052, 7.317], [7.897, 10.031, 10.153], [0.256, 9.647, 10.116], [4.182, 0.051, 12.756], [4.837, 8.443, 8.149], [8.475, 7.811, 14.035], [6.283, 1.078, 8.764], [0.777, 1.049, 6.73], [8.683, 8.861, 12.838], [5.702, 6.305, 5.72], [0.592, 1.173, 11.606], [4.984, 6.645, 10.15], [7.134, 6.383, 6.592], [0.832, 0.098, 12.834], [3.78, 4.45, 5.465], [2.109, 9.531, 5.605], [1.842, 8.138, 6.446], [5.511, 2.351, 8.119], [7.249, 9.765, 12.923], [2.535, 3.349, 7.419], [4.111, 5.93, 6.116], [8.462, 3.62, 10.649], [6.579, 3.515, 7.896], [0.903, 6.86, 17.212], [0.642, 0.799, 10.014], [3.022, 5.962, 11.77], [0.533, 5.282, 17.083], [9.211, 9.072, 10.009], [4.159, 5.885, 7.74], [8.142, 3.76, 7.618], [2.794, 3.078, 8.988], [10.448, 4.042, 12.827], [2.77, 4.358, 11.674], [9.127, 4.294, 14.773], [8.94, 2.442, 7.018], [2.239, 0.499, 6.303], [9.228, 8.556, 6.96], [8.087, 7.658, 6.191], [5.133, 6.892, 8.583], [8.111, 5.044, 6.593], [3.501, 2.99, 6.154], [4.367, 2.756, 9.188], [4.866, 2.257, 6.644], [9.902, 3.861, 11.339], [2.849, 6.98, 5.797], [7.261, 4.181, 11.492], [3.508, 9.333, 8.478], [3.264, 0.193, 7.584], [6.653, 6.576, 8.135], [2.259, 8.384, 8.015], [8.964, 8.188, 11.376], [4.26, 8.202, 12.083], [1.542, 4.058, 12.718], [3.404, 9.486, 11.714], [0.204, 7.961, 6.503], [2.346, 4.152, 10.087], [8.254, 2.016, 10.503], [5.485, 6.036, 12.78], [6.076, 1.12, 11.334], [4.036, 3.51, 12.125], [8.663, 4.085, 9.129], [7.172, 0.934, 10.114], [3.469, 9.725, 10.081], [9.741, 5.324, 13.625], [4.49, 6.646, 11.714], [1.874, 1.696, 9.413], [9.841, 3.006, 13.996], [9.102, 10.183, 6.708], [2.8, 1.732, 5.372], [9.939, 0.973, 8.937], [10.262, 8.038, 24.201], [10.306, 10.437, 18.845], [6.375, 2.256, 18.928], [6.761, 2.79, 24.204], [3.172, 5.754, 19.244], [1.514, 4.083, 24.576], [3.261, 1.315, 22.814], [4.706, 7.993, 20.231], [10.26, 9.289, 22.618], [3.262, 2.789, 24.202], [1.438, 1.363, 19.064], [10.395, 9.28, 20.546], [10.31, 2.471, 18.864], [6.666, 3.619, 20.496], [8.512, 1.644, 24.628], [3.261, 6.566, 22.816], [6.763, 6.565, 22.816], [8.51, 9.333, 24.576], [8.512, 5.452, 23.103], [5.032, 10.383, 21.045], [10.262, 6.567, 22.812], [1.51, 1.642, 24.626], [10.231, 3.748, 20.454], [1.752, 0.865, 17.104], [9.848, 4.677, 16.198], [8.459, 1.188, 18.806], [3.262, 8.039, 24.203], [5.011, 1.643, 24.627], [9.905, 7.589, 19.58], [8.536, 10.112, 20.968], [10.261, 1.316, 22.815], [1.502, 0.724, 14.148], [6.834, 4.868, 18.864], [5.012, 6.893, 24.628], [1.408, 6.798, 19.438], [6.761, 9.288, 22.619], [10.261, 4.04, 22.621], [8.087, 6.698, 17.122], [6.601, 9.26, 20.439], [5.184, 6.327, 19.16], [6.763, 8.038, 24.203], [7.016, 7.368, 19.726], [1.545, 2.76, 20.677], [5.007, 4.083, 24.576], [8.508, 4.085, 24.578], [3.788, 6.493, 15.388], [6.762, 1.316, 22.816], [1.495, 0.104, 20.868], [8.514, 6.892, 24.628], [5.011, 0.202, 23.103], [8.421, 2.558, 20.477], [8.616, 5.141, 20.84], [3.261, 4.039, 22.618], [3.129, 4.058, 20.495], [7.938, 8.188, 15.87], [1.51, 0.203, 23.1], [5.098, 5.206, 20.908], [5.011, 5.453, 23.103], [5.011, 9.333, 24.576], [8.51, 0.204, 23.103], [6.761, 4.038, 22.62], [1.583, 7.99, 21.051], [3.221, 9.29, 20.485], [1.51, 9.333, 24.574], [1.349, 5.255, 20.955], [3.1, 2.89, 18.704], [3.262, 9.287, 22.618], [10.262, 2.789, 24.204], [8.469, 6.252, 19.018], [1.511, 5.453, 23.103], [1.51, 6.892, 24.628], [10.495, 5.112, 18.694], [4.142, 3.666, 15.158], [2.077, 8.67, 18.78], [3.089, 1.134, 15.456], [4.514, 1.816, 18.817], [7.525, 4.17, 14.977], [3.224, 9.319, 15.872], [4.798, 4.932, 17.345], [5.899, 4.003, 13.051], [7.1, 10.171, 18.8], [9.348, 9.315, 16.4], [1.948, 4.542, 16.67], [5.968, 1.591, 14.026], [4.719, 7.688, 17.597], [4.78, 1.758, 17.086], [9.918, 9.862, 13.168], [0.908, 9.282, 16.972], [5.917, 0.41, 12.877], [4.744, 2.735, 20.544], [3.553, 0.432, 19.132], [8.206, 1.975, 17.086], [4.411, 8.088, 16.016], [3.617, 4.909, 16.132], [6.567, 3.211, 16.804], [5.918, 8.638, 15.457]]}, "structure_after_r2SCAN": {"cell_angstrom": [10.5, 10.5, 30.0], "elements": "O O Si O O O O O O O Si O O O Si Si O O Si Si O O Si Si O O Si O Si Si O Si Si Si Si Si O Si Si O Si O Si O O O O O Si O O O O O O Si O O O O O O O Si O O Si O O O O O Hf O O Hf O O O O O Hf Hf Hf O Hf O O O O Hf O O O Hf O O Hf Hf O O O O O O O Hf O O O Hf Hf Hf O O O O O O O O Hf O O O Hf Hf Hf O Hf O Hf O O Hf O O O O Hf Hf Hf O O O O Y V O O O Y O O O O O O O Y V O O O V V Y O", "tags": "010111010010110100001001011111000111000000000101000011110111110111111000211212212211112222212211112211211212211121122121221121121222211211221221111111111111111111111111", "positions_angstrom": [[8.918, 8.432, 8.551], [1.944, 9.43, 12.227], [9.775, 1.052, 7.317], [7.913, 10.038, 10.123], [0.257, 9.643, 10.119], [4.104, 0.151, 12.766], [4.837, 8.443, 8.149], [8.277, 7.95, 14.041], [6.283, 1.078, 8.764], [0.777, 1.049, 6.73], [8.693, 8.875, 12.797], [5.702, 6.305, 5.72], [0.619, 1.127, 11.614], [4.979, 6.656, 10.146], [7.134, 6.383, 6.592], [0.864, 0.015, 12.791], [3.78, 4.45, 5.465], [2.109, 9.531, 5.605], [1.842, 8.138, 6.446], [5.511, 2.351, 8.119], [7.482, 10.041, 12.852], [2.535, 3.349, 7.419], [4.111, 5.93, 6.116], [8.521, 3.591, 10.63], [6.579, 3.515, 7.896], [0.823, 7.533, 16.704], [0.642, 0.795, 10.008], [3.057, 5.998, 11.776], [0.462, 5.96, 16.601], [9.209, 9.067, 10.001], [4.159, 5.885, 7.74], [8.142, 3.76, 7.618], [2.794, 3.078, 8.988], [10.498, 4.114, 12.675], [2.806, 4.396, 11.627], [9.081, 4.721, 14.441], [8.94, 2.442, 7.018], [2.239, 0.499, 6.303], [9.228, 8.556, 6.96], [8.087, 7.658, 6.191], [5.133, 6.892, 8.583], [8.111, 5.044, 6.593], [3.501, 2.99, 6.154], [4.367, 2.756, 9.188], [4.866, 2.257, 6.644], [10.028, 3.668, 11.217], [2.849, 6.98, 5.797], [7.455, 4.324, 11.518], [3.508, 9.333, 8.478], [3.264, 0.193, 7.584], [6.653, 6.576, 8.135], [2.259, 8.384, 8.015], [8.931, 8.169, 11.351], [4.344, 8.282, 12.072], [1.599, 4.064, 12.689], [3.446, 9.545, 11.697], [0.204, 7.961, 6.503], [2.362, 4.201, 10.053], [8.132, 2.023, 10.557], [5.517, 6.088, 12.745], [5.967, 0.927, 11.328], [4.039, 3.487, 12.058], [8.663, 4.085, 9.129], [7.105, 0.892, 10.146], [3.472, 9.749, 10.07], [9.779, 5.527, 13.172], [4.517, 6.71, 11.704], [1.875, 1.71, 9.435], [9.822, 3.308, 13.961], [9.102, 10.183, 6.708], [2.8, 1.732, 5.372], [9.939, 0.973, 8.937], [10.261, 8.664, 23.658], [10.322, 11.073, 18.288], [6.412, 2.72, 18.561], [6.76, 3.416, 23.66], [3.188, 6.445, 18.705], [1.513, 4.709, 24.032], [3.26, 1.94, 22.271], [4.696, 8.687, 19.496], [10.259, 9.915, 22.074], [3.26, 3.414, 23.658], [1.443, 2.01, 18.53], [10.401, 9.929, 19.996], [10.314, 3.106, 18.34], [6.707, 4.2, 20.016], [8.511, 2.27, 24.085], [3.26, 7.191, 22.273], [6.762, 7.19, 22.272], [8.509, 9.959, 24.032], [8.511, 6.078, 22.56], [5.053, 11.017, 20.479], [10.261, 7.193, 22.269], [1.509, 2.268, 24.083], [10.252, 4.358, 19.934], [1.838, 1.555, 16.604], [9.729, 5.344, 15.802], [8.474, 1.749, 18.326], [3.261, 8.664, 23.66], [5.01, 2.268, 24.084], [9.889, 8.212, 19.128], [8.525, 10.784, 20.395], [10.26, 1.942, 22.272], [1.423, 0.65, 14.161], [6.854, 5.403, 18.355], [5.011, 7.518, 24.084], [1.406, 7.466, 18.885], [6.76, 9.914, 22.076], [10.26, 4.665, 22.078], [7.962, 7.363, 16.811], [6.6, 9.864, 19.867], [5.212, 6.947, 18.615], [6.762, 8.663, 23.659], [7.005, 7.909, 19.401], [1.562, 3.402, 20.147], [5.006, 4.709, 24.033], [8.507, 4.71, 24.034], [3.721, 7.062, 14.93], [6.761, 1.941, 22.273], [1.49, 0.749, 20.34], [8.513, 7.518, 24.085], [5.01, 0.828, 22.56], [8.468, 3.16, 19.992], [8.59, 5.714, 20.362], [3.26, 4.664, 22.075], [3.133, 4.726, 19.954], [7.697, 8.891, 15.673], [1.509, 0.829, 22.557], [5.091, 5.847, 20.365], [5.01, 6.079, 22.56], [5.01, 9.958, 24.033], [8.509, 0.83, 22.56], [6.76, 4.663, 22.077], [1.595, 8.634, 20.512], [3.201, 9.923, 19.934], [1.508, 9.959, 24.031], [1.367, 5.9, 20.42], [3.144, 3.531, 18.209], [3.261, 9.913, 22.075], [10.261, 3.414, 23.66], [8.479, 6.872, 18.622], [1.51, 6.079, 22.56], [1.509, 7.518, 24.085], [10.486, 5.762, 18.22], [4.054, 4.146, 14.784], [2.025, 9.337, 18.235], [3.189, 1.666, 14.957], [4.525, 2.404, 18.397], [7.484, 4.586, 14.63], [3.307, 9.851, 15.61], [4.756, 5.539, 16.87], [5.95, 4.056, 12.898], [7.184, 10.605, 18.157], [9.226, 9.931, 15.943], [1.88, 5.204, 16.211], [5.927, 1.709, 13.928], [5.227, 8.253, 16.858], [4.826, 2.33, 16.68], [10.033, 9.699, 13.161], [0.835, 10.022, 16.304], [5.912, 0.356, 12.976], [4.741, 3.381, 20.051], [3.508, 1.05, 18.626], [8.208, 2.6, 16.658], [4.456, 8.659, 15.411], [3.558, 5.469, 15.674], [6.573, 3.855, 16.501], [5.782, 9.414, 14.585]]}, "run_times": ["melt and quench of 2 cells with the learned potential PET-MAD, 64 runs (168 atoms): 2,280 to 5,525 s each on 4 vCPUs (AMD EPYC, Intel Xeon).", "r²SCAN relaxation, 128 runs (168 atoms): 89 to 735 s each on 16 vCPUs (AMD EPYC, Intel Xeon).", "HSE06 single point, 4 runs (168 atoms): 454 to 712 s each on 16 vCPUs (AMD EPYC)."]}